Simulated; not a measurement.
{"formula": "LaNi3", "space_group": "R-3m", "property": "magnetic ground state among collinear orders", "method": {"name": "r²SCAN", "program": "dft", "known_error": "On metals of V to Ni other than oxides and halides in our tests, it told rightly whether a magnet has a net moment or is an antiferromagnet in 82 of 96, made strong magnets' net moments 14% too large on average, and gave moments to 13 of 22 that have no magnetic order. Its competing phases and elements may have used any of our builds. Put on one zero, their energies agreed within 0.13 meV per atom in nine of ten, but about one magnetic run in fifty ended in another state."}, "notes": ["The moments are spins alone, and a site's is that within a sphere whose radius is about 0.4 of its atom's shortest bond.", "A label such as Ni1 counts that element's sites, in the structure's order.", "Moments that are too large can reverse the polarisation's sign, as they do in iron.", "A crystal with this formula and space group has been made, but this one began from another, predicted structure, and needn't have the same arrangement of atoms.", "In our tests r²SCAN made most magnetic metals' net moments too large, a few by over half. A weak moment can be several times too large, and even a large one may not be real."], "caution": "Some of these results are doubtful; see the notes after them.", "values": {"magnetic_order": "ferromagnetic", "kind_of_order_is_decided_in_this_method": false, "net_moment_μB_per_formula_unit": 0.46, "magnetisation_T": 0.078, "site_moments_μB": {"Ni1": 0.31, "Ni2": 0.15}, "spin_polarisation_at_fermi_level_percent": -29, "list_of_orders": [{"order": "parallel spins (0.3 μB on only 1/3 of the Ni)", "energy_meV_per_magnetic_atom": 0}, {"order": "spins opposed in all of the Ni1–Ni1 pairs at 5.26 Å (0.3 μB on only 1/3 of the Ni)", "energy_meV_per_magnetic_atom": 0.0}, {"order": "no moments", "energy_meV_per_magnetic_atom": 0.6}]}, "structure": {"cell": {"a": 4.102, "c": 14.097}, "sites": [["La", "3a", 0, 0, 0], ["Ni", "3b", 0, 0, 0.5], ["Ni", "6c", 0, 0, 0.1877]], "relaxed_in": "r²SCAN", "starting_structure": "a calculated one from the Alexandria database"}, "ground_state": {"method": "r²SCAN", "program": "dft", "energy_above_hull_meV_per_atom": 23}, "notes_on_the_results": {"notes": ["By their coarse meshes of k-points, the list's energies can be several meV off.", "The polarisation is averaged over about 0.1 eV, and is negative since it favours the minority spin.", "Another structure of this formula, a measured one (COD 1539220) in space group R-3m too but with its atoms arranged differently, lies 16 meV per atom below the crystal.", "The magnetic order is undecided, since the lowest states are too close to rank with confidence. One of them has opposed spins and no net moment, and the values are for another. DFT often gives a metal weak moments that the real one lacks, so this one's may not be real.", "This is the lowest state found from five collinear starts. The list's distances and energies, per Ni, are from rougher runs with fewer k-points, on the structure relaxed from parallel spins. With the full k-points, and relaxed only where that promised a gain, the best other state (spins opposed in all of the Ni1–Ni2 pairs at 4.40 Å and all of Ni1–Ni1 at 5.26 Å) lies 0.3 meV per Ni higher."]}}